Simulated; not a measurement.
{"formula": "HoZnPO", "space_group": "R-3m", "property": "relaxed structure and formation energy", "method": {"name": "r²SCAN", "program": "our DFT code", "known_error": "On compounds of trivalent lanthanides with 4f in the core in our tests, it missed measured volumes by 1.5% and five formation enthalpies by 0.1 eV per atom on average. Its competing phases and elements may have used any of our builds. Put on one zero, their energies agreed within 0.13 meV per atom in nine of ten, but about one magnetic run in fifty ended in another state."}, "notes": ["A learned potential took the relaxation's first steps, and DFT finished it. No distortion of lower symmetry was looked for, except any that an order of spins or orbitals brings, so the crystal may be unstable against one.", "The hull is built from a list of measured and predicted phases of these elements, in the same method. Most of those were relaxed by a learned potential and then loosely by DFT, which in a few left the potential's cell as it was.", "Ho is calculated as trivalent, with its 4f electrons held in the core, so their moment and levels are left out. Its PAW file is pslibrary's, regenerated with an added f projector that was set by agreement with VASP.", "Holding 4f in the core leaves false steps in formation energy from one lanthanide to the next. In our tests against measurement, and relative to La₂O₃, the sesquioxides in plain r²SCAN are bound too weakly by 0.4 eV for each Pr, 0.25 for Nd and 0.1 for Sm, and too strongly by up to 0.1 for Tb to Er and 0.2 for Tm. Gd's and Lu's, with 4f in the valence, are 0.15 and 0.2 too weak on that scale. The steps are smaller in alloys. The energy above the hull mostly cancels these steps. A frozen 4f shell overstates the lanthanides' contraction. In our r²SCAN tests against measured cells, insulators' volumes were typically 2% too large with Pr or Nd and 1 to 2% too small with Dy to Tm, against 0.5% too large with Y, La or Lu.", "The gap in r²SCAN is typically 20 to 30% too narrow, by our tests."], "caution": "Some of these results are doubtful; see the notes after them.", "values": {"formation_energy_eV_per_atom": -2.118, "energy_above_hull_meV_per_atom": 0, "band_gap_eV": 1.46, "gap_is_direct": false, "least_direct_gap_eV": 1.53, "density_g_per_cm3": 7.13, "volume_Å3_per_atom": 16.15, "magnetic_order_without_4f_moments": "none", "dimensions_of_bonding": 3, "is_polar": false, "nearest_neighbours_Å": {"Ho–O": 2.23, "Zn–P": 2.35}, "neighbours": {"Ho": "4 O (1 at 2.23 and 3 at 2.29 Å) and 3 P at 2.98 Å", "Zn": "4 P (3 at 2.35 and 1 at 2.55 Å) and 3 Zn at 2.85 Å [ZnP₄ tetrahedron]", "P": "4 Zn (3 at 2.35 and 1 at 2.55 Å) and 3 Ho at 2.98 Å", "O": "4 Ho (1 at 2.23 and 3 at 2.29 Å)"}, "shortest_distances_of_other_pairs_Å": {"Ho–Zn": 3.53, "Ho–Ho": 3.56}, "lowest_mixture_of_other_formulas": [{"formula": "HoZn3P3", "space_group": "P6_3/mmc", "share_of_atoms": 0.583, "formation_energy_eV_per_atom": -0.75, "structure_is_from": "the Materials Project"}, {"formula": "Ho2O3", "space_group": "Ia-3", "share_of_atoms": 0.417, "formation_energy_eV_per_atom": -3.946, "structure_is_from": "the Materials Project"}], "energy_above_that_mixture_meV_per_atom": -37}, "structure": {"cell": {"a": 3.855, "c": 30.129}, "sites": [["Ho", "6c", 0, 0, 0.1205], ["Zn", "6c", 0, 0, 0.3037], ["P", "6c", 0, 0, 0.3882], ["O", "6c", 0, 0, 0.1944]], "relaxed_in": "r²SCAN", "before_relaxation": {"source": "a calculated one, made by putting other elements into a structure from the Materials Project or the Crystallography Open Database and relaxing it with the learned potential PET-OMat", "space_group": "R-3m", "cell": {"a": 3.887, "c": 30.274}, "sites": [["Ho", "6c", 0, 0, 0.1205], ["Zn", "6c", 0, 0, 0.3034], ["P", "6c", 0, 0, 0.3886], ["O", "6c", 0, 0, 0.1946]]}}, "notes_on_the_results": {"notes": ["Through its 3 P and 4 O, Ho shares edges with 9 Ho and 3 Zn, and corners with 6 Zn. Through its 4 P, Zn shares edges with 3 Ho and 3 Zn, and corners with 6 Ho and 6 Zn (Zn–P–Zn 110°).", "The formation energy is relative to hcp Ho (taken without spin, though weak 5d moments would lower that metal by about 20 meV per atom in r²SCAN with 4f frozen), hcp Zn, black P (measured enthalpies usually start from red P or else from white P, which lies higher) and O₂ molecules.", "Learned potentials relaxed some other structures of this formula and put them higher, and DFT didn't calculate them, so one may still be lower. The nearest is in space group P4/nmm, and is estimated to lie about 30 meV per atom higher.", "The relaxed crystal is itself among the listed phases, one built by analogy with a form of DyZnPO.", "No moments survive from a start with parallel spins.", "The band gap is indirect, from the zone-boundary point k = (0, 0, 1.5) to Γ. The least direct gap lies at Γ. Here k is in the reciprocal axes of the conventional cell."]}, "run_times": {"relaxation_and_ground_state": ["The learned potential PET-OMat, first guess at the structure, which DFT may not use (8 atoms): 11 s on 4 vCPUs (AMD EPYC).", "Our DFT code, r²SCAN single point, 2 runs (8 atoms): 6 s (100 k-points, spin-polarised) and 8 s (432 k-points) on 4 vCPUs (Intel Xeon 6975P-C).", "Our DFT code, r²SCAN relaxation (8 atoms, 100 k-points, 6 steps): 6 s on 4 vCPUs (AMD EPYC).", "Our DFT code, r²SCAN single point with band energies, 2 runs (8 atoms, 100 k-points): 4 s (bands at 21 k-points) and 8 s (bands at 60 k-points) on 4 vCPUs.", "Together these used 2.9 vCPU-minutes."]}}